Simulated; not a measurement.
{"formula": "KNO2", "space_group": "Cm", "property": "lattice thermal conductivity", "of": {"temperature_K": 300}, "method": {"name": "the phonons' Boltzmann equation with three-phonon, four-phonon and isotope scattering, and wave-like tunnelling between branches, on forces from r²SCAN", "program": "The DFT code, phono3py 4.13 and FourPhonon 1.3, with our own scripts for the force constants", "known_error": "In our tests near 300 K, some in PBEsol, crystals that were too anharmonic for this method or had imaginary modes came out at 0.3 to 4 times the measured value."}, "notes": ["The crystal is taken as perfectly ordered, and any mixing of its elements on one kind of site, as in a solid solution, would usually lower the conductivity, and greatly if their masses differ widely.", "Wavevectors q are in the reciprocal axes of the conventional cell.", "The remaining notes are on the crystal's structure and ground state.", "The gap in r²SCAN is typically 20 to 30% too narrow, by our tests."], "caution": "Some of these results are doubtful; see the notes after them.", "values": {"conductivity_W_per_m_K": null}, "structure": {"cell": {"a": 6.912, "b": 5.713, "c": 4.098, "beta": 116.6}, "sites": [["K", "2a", 0, 0, 0], ["N", "2a", 0.479, 0, 0.4173], ["O", "4b", 0.0757, 0.3143, 0.566]], "relaxed_in": "r²SCAN", "starting_structure": "a calculated one from the Materials Project"}, "ground_state": {"method": "r²SCAN", "program": "dft", "energy_above_hull_meV_per_atom": 16, "magnetic_order": "none"}, "notes_on_the_results": {"notes": ["The conductivity isn't settled, since at 300 K the calculated widths of its phonons are on average 92.9% of their frequencies, counting none as over 100%, and we trust this perturbation theory only up to 8%. Without four-phonon scattering, whose calculated rates are unsure once they are so high, the mean width would be 8.5%. The fitted force constants give no imaginary phonon.", "The solution itself came to 1.67 W/(m K), as a mean over directions. That and the figures below may be far off, and count as no values. In our tests, crystals that were too anharmonic mostly came out at 0.4 to 0.9 times their measured conductivities, but CuI at 4 times. The force constants were fitted to the forces in 250 randomly displaced supercells, with Born charges found by perturbation theory with r²SCAN.", "By direction, the solution came to 0.53 W/(m K) along a, 3.57 along b and 0.39 along c, and its principal values are 0.13, 1.32 and 3.57. The lowest lies 28° from c.", "The heat capacity is 1.75 MJ/(m³ K). In displacements as large as classical thermal motion's, the cubic forces are 20% of the harmonic ones. The strongest bonds set that figure, which says little of a loosely held atom. Over all the modes, most of which carry little heat, the phonons' widths are on average 92.9% of their frequencies, and would be 8.5% without four-phonon scattering. Four-phonon collisions make 86% of the scattering of those that carry the heat.", "Half of the heat is carried by phonons below 40 cm⁻¹, and nine tenths below 99, in a spectrum that reaches 1357 and whose widest gap runs from 231 to 822. Half is carried by free paths of over 0.82 nm, in modes that hold 0.75% of the heat capacity. Half is carried by phonons that are faster than 2.9 km/s, and half by those that live longer than 0.27 ps. These medians follow whichever modes still carry the heat, so more scattering can raise them. Those figures are of the mean over directions. In the worst one, half of the heat is carried by modes that hold 0.68% of the heat capacity, and the carriers' velocities have a median component that way of 1.5 km/s, and their lifetimes a median of 0.22 ps. In the best, those are 0.69%, 2.0 km/s and 0.15 ps.", "By frequency, in steps of 20 cm⁻¹ from zero, the shares of the heat are 22, 29, 23, 12, 3, 3 and 3%, with 4% above 140. By branch, counted from the lowest at each wavevector, the first 6 carry 16, 48, 26, 3, 3 and 1%, and the other 6 together 3%.", "These are the 8 modes with the largest shares of the heat on this mesh of 3,978 wavevectors, each with its number of equivalent wavevectors, its frequency, speed and lifetime, and their joint share: branch 2 at q = (1/9, 1/13, −1/17), ×4, 14 cm⁻¹, 3.9 km/s, 2.3 ps, 4.5%; branch 2 at q = (1/9, 0, −1/17), ×2, 12 cm⁻¹, 4.2 km/s, 2.7 ps, 3.9%; branch 2 at q = (0, 1/13, 1/17), ×4, 14 cm⁻¹, 3.4 km/s, 1.9 ps, 2.8%; branch 3 at q = (1/9, 1/13, 0), ×4, 29 cm⁻¹, 4.0 km/s, 1.1 ps, 2.4%; branch 3 at q = (1/9, 0, 0), ×2, 27 cm⁻¹, 4.6 km/s, 1.3 ps, 2.2%; branch 2 at q = (1/9, 1/13, 0), ×4, 21 cm⁻¹, 3.0 km/s, 1.1 ps, 1.4%; branch 3 at q = (0, 1/13, 0), ×2, 19 cm⁻¹, 4.1 km/s, 1.2 ps, 1.3%; branch 2 at q = (0, 1/13, 0), ×2, 7 cm⁻¹, 2.2 km/s, 3.9 ps, 1.2%. The modes nearest Γ also stand for the longer waves that the mesh misses, so their shares, and those of the lowest frequencies, depend on the mesh. The four-phonon rates are sampled at random, so the lifetime and share of a mode that is scattered mostly that way can be far off.", "It would be the same with one isotope of each element, and the same by relaxation times, which treat every collision as resisting the flow. Tunnelling between modes gives 96% of it, or 1.6 W/(m K), which is left out of the shares of the heat above. In grains of 100 nm, whose walls scatter every phonon, it is 1.67 W/(m K), or 100% as much. That includes 1.6 W/(m K) of tunnelling, which was calculated again with the walls' scattering added to the modes' widths. Of the heat in those grains, tunnelling aside, half is carried below 40 cm⁻¹ and nine tenths below 101, and the lowest three branches carry 90%. With tunnelling, the conductivity within such a grain is 0.53 W/(m K) along a, 3.57 along b and 0.39 along c. Tunnelling isn't calculated again for the mean value with one isotope of each element, but is held at 1.6 W/(m K). No value is given without four-phonon scattering, since it came out over three times as high or unphysical, as can happen where a mode has almost no three-phonon decay on the mesh.", "By the fitted force constants, the lowest optical mode at Γ is 91 cm⁻¹, with 66% of its kinetic energy on O, 18% on N and 16% on K; and the lowest mode of the waves that double the cell, at q = (1/2, 1/2, 0), is 25 cm⁻¹, moving the atoms mostly along c, with 52% of its kinetic energy on K and 42% on O. Under 40 cm⁻¹ the fit can be off by tens of cm⁻¹, and can hide a weak instability. A mode can be low because its atoms are heavy, so these shares needn't show which atom is held most loosely.", "At 300 K its phonons are strongly damped. Heat then also shifts their frequencies, which is left out, and can change the value by a third or more. The widths and the four-phonon share may be too high, and the conductivity too low, since the crystal has stiff bonds, with phonons up to 1357 cm⁻¹, and where such bonds swing, as in a molecular ion, this method can overstate four-phonon scattering.", "A separate calculation of its harmonic spectrum, by frozen waves, found no imaginary mode at its own wavevectors."]}, "run_times": {"this_property": ["Drawing of randomly displaced supercells: 1 s on 4 vCPUs (Intel Xeon).", "r²SCAN single point, 254 runs: from 5 s (16 atoms, 12 k-points) to 15 s (32 atoms, 12 k-points) on 4 vCPUs (AMD EPYC), summing to 35 min.", "r²SCAN DFPT permittivity and Born charges with their ground state (4 atoms, 120 k-points, further k-points of its own for the field's response): 11 s on 4 vCPUs (AMD EPYC).", "phono3py and FourPhonon, phonon Boltzmann transport with three-phonon scattering and randomly sampled four-phonon processes, after a fit of force constants to given forces (4 atoms, 3,978 three-phonon q-points): 7.2 min on 16 vCPUs (Intel Xeon).", "Together these used 4.3 vCPU-hours."]}}